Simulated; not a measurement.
{"formula": "Y2Sc4Ge3O2", "space_group": "I4/mmm", "property": "surface energy and work function", "of": {"face": "(1 0 1)", "termination": "ScO, with Y at 0.46 Å beneath it as cut"}, "method": {"name": "r²SCAN on a slab", "program": "dft", "known_error": "In our r²SCAN tests on four faces of Fe and Ni, work functions were 0.25 to 1.0 eV too low, and Fe's mean surface energy matched measurement; other magnets' are untested."}, "notes": ["The slab was started in the crystal's magnetic order, and no other was tried at the face.", "The surface stress is rough: in our test on one face of a metal, it went from 0.8 to 1.9 N/m with the mesh and the thickness.", "The cut breaks 10.1 Sc–Sc (3.01 to 3.61 Å), 8.1 Sc–Ge (2.79 to 3.00 Å), 8.1 Y–Ge (3.06 Å), 4.0 Sc–O (2.15 Å) and 4.0 Y–Sc (3.41 Å) bonds per nm², for the two new faces together.", "The slab is bare and stoichiometric. A learned potential (PET-OMat) chose its cut and starting positions, from which r²SCAN relaxed it. A reconstruction may have been missed, and no other thickness was tried."], "caution": "The crystal's structure or ground state is in some doubt; see the notes after the results.", "structure": {"cell": {"a": 4.258, "c": 22.874}, "sites": [["Y", "4e", 0, 0, 0.3046], ["Sc", "8g", 0, 0.5, 0.0788], ["Ge", "2a", 0, 0, 0], ["Ge", "4e", 0, 0, 0.1713], ["O", "4e", 0, 0, 0.4096]], "relaxed_in": "r²SCAN", "starting_structure": "a calculated one from the Alexandria database", "slab": {"atoms": 33, "thickness_A": 12.6, "surface_cell": {"a": 4.26, "b": 11.83, "gamma": 100.4}}}, "values": {"surface_energy_J_per_m2": 1.26, "work_function_eV": 2.75, "tensile_surface_stress_averaged_over_directions_N_per_m": 1.7, "outer_atoms_move_out_from_slab_middle_A": {"O": -0.05, "Sc": -0.07}}, "ground_state": {"method": "r²SCAN", "program": "dft", "energy_above_hull_meV_per_atom": 9, "magnetic_order": "ferromagnetic", "kind_of_order_is_decided_in_this_method": false}, "notes_on_the_results": {"notes": ["The remaining notes are on the crystal's structure and ground state.", "The magnetic order is undecided, since no order with opposed spins was tried. DFT often gives a metal weak moments that the real one lacks, so this one's may not be real."]}, "run_times": {"this_property": ["The learned potential PET-OMat, first guess at the structure, which DFT may not use (11 atoms): 8 s on 4 vCPUs (Intel Xeon).", "The learned potential PET-OMat, screening and relaxations of candidate slabs, 3 runs (at most 96 atoms): from 34 s (1 face) to 1.8 min (13 faces) on 16 vCPUs, summing to 3.4 min.", "r²SCAN relaxation in a fixed cell, 4 runs (spin-polarised, cell with vacuum, 5 steps): from 16 s (11 atoms, 81 k-points) to 6.5 min (33 atoms, 36 k-points) on 16 vCPUs (Intel Xeon), summing to 12 min.", "r²SCAN single point (11 atoms, 169 k-points, cell with vacuum): 29 s on 4 vCPUs (Intel Xeon).", "r²SCAN single point, 6 runs: from 13 s (11 atoms, 1,014 k-points) to 5.4 min (33 atoms, 65 k-points, spin-polarised, cell with vacuum) on 16 vCPUs, summing to 16 min.", "Together these used 8.3 vCPU-hours.", "These runs were for 3 cuts of its faces together."]}}